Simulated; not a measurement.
{"formula": "SrLaPd4In2", "space_group": "P-6m2", "property": "phonon-limited electrical resistivity", "method": {"name": "Harmonic phonons and their coupling to the electrons by linear response in r²SCAN, without spin–orbit coupling, and then the Boltzmann equation, whose result our own script scales to the converged plasma energy", "program": "dft", "known_error": "In our tests it gave 0.35 to 1.6 times the measured resistivities of 37 compounds, and typically 0.85 times."}, "notes": ["The mesh of phonons stands for a supercell 14 Å wide. The electrons' smearing of 0.4 eV, with which the phonons were calculated, can hide a weak charge-density wave. For the sums over the Fermi surface, the phonons and their coupling were interpolated onto a much denser mesh.", "The resistivity that is given without an axis is the inverse of the conductivity's mean over directions, the mean free path is a mean too, and the plasma energy a root mean square.", "The wire is a square one along the best of three directions at right angles, whose walls scatter every electron diffusely. Wires in other directions may differ: in our two tests on cubic metals, they gave up to 7% more in NiAl, and about twice as much in ReO₃.", "In our tests on 20 superconductors, λ in r²SCAN was typically 1.5 times the value inferred from experiment."], "caution": "Some of these results are doubtful; see the notes after them.", "values": {"resistivity_300K_microohm_cm": 17, "resistivity_by_axis_300K_microohm_cm": {"a": 13, "c": 41}, "resistivity_rise_300K_percent_per_K": 0.34, "resistivity_77K_microohm_cm": 3.7, "resistivity_of_8nm_wire_along_best_of_three_axes_300K_microohm_cm": 23, "current_weighted_mean_free_path_300K_nm": 8.4, "drude_lifetime_300K_fs": 12, "electronic_thermal_conductivity_by_wiedemann_franz_300K_W_per_m_K": 43, "plasma_energy_eV": 4.9, "plasma_energy_by_axis_eV": {"a": 5.6, "c": 3.4}, "root_mean_square_fermi_speed_1e6_m_per_s": 0.69, "states_of_both_spins_at_fermi_level_per_eV_per_atom": 0.45, "electron_phonon_coupling_lambda": 0.34, "transport_electron_phonon_coupling": 0.35, "phonon_energy_below_which_half_of_the_transport_coupling_lies_meV": 8.8, "phonon_energy_below_which_half_of_the_resistivity_at_77K_lies_meV": 8.3}, "structure": {"cell": {"a": 4.639, "c": 9.778}, "sites": [["Sr", "1a", 0, 0, 0], ["La", "1d", "1/3", "2/3", 0.5], ["Pd", "2g", 0, 0, 0.3288], ["Pd", "2h", "1/3", "2/3", 0.1974], ["In", "2i", "2/3", "1/3", 0.2536]], "relaxed_in": "r²SCAN", "starting_structure": "a calculated one from the Open Quantum Materials Database"}, "ground_state": {"method": "r²SCAN", "program": "dft", "energy_above_hull_meV_per_atom": 14, "magnetic_order": "none"}, "notes_on_the_results": {"notes": ["In μΩ cm, the resistivity is 1207 times the transport coupling, λ_tr, over the square of the plasma energy in eV, times 0.99 for how fully 300 K excites the phonons, and times 1.00 for the rest: the current favours the states that scatter least, and the bands change within kT of the Fermi level. The rise with temperature and the value at 77 K are by Ziman's formula, which at 77 K lay 10 to 80% above the full Boltzmann equation in our tests.", "The mean free path isn't scaled to the converged plasma energy, and its convergence with the mesh for the Fermi surface wasn't checked. With an eighth of the points on the mesh for the Fermi surface, the resistivity comes out within 1%, and the wire's differs by under 1%. The full mesh's density of states is within 3% of the converged one. The phonons' own mesh wasn't refined. At q = (0.5, 0, 0) and q = (0.5, 0, 0.5) in the reciprocal axes of the cell that is given, where a distortion would double the primitive cell, the phonons are merely interpolated, so an instability there could be missed."]}, "run_times": {"this_property": ["r²SCAN single point, 2 runs (8 atoms): 8 s (75 k-points) and 39 s (605 k-points) on 4 vCPUs (Intel Xeon).", "r²SCAN relaxation (8 atoms, 256 k-points, 5 steps): 27 s on 4 vCPUs (Intel Xeon).", "r²SCAN DFPT electron–phonon coupling with its ground state, Boltzmann resistivity and Eliashberg equations (8 atoms, 144 k-points, 18-point q-mesh, 3,888-point fine k- and q-mesh): 11 min on 60 vCPUs (Intel Xeon).", "Together these used 11 vCPU-hours."]}}